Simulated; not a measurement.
{"formula": "VIrGe", "space_group": "F-43m", "property": "band gap", "method": {"name": "HSE06, without phonons or spin–orbit coupling, but for the values that name the coupling", "program": "dft", "known_error": "In our tests on nine compounds of Pd, Pt or Ir without moments, none an oxide, fluoride or chloride, HSE06 missed the measured gap by 0.3 eV on average, either way."}, "notes": ["In our tests on eight semiconductors of Ru or Ir, HSE06's gaps were 0.3 eV wider than measured on average, and r²SCAN's were the nearer in six.", "The change that spin–orbit coupling makes to the gap is from HSE06 made self-consistent with it."], "structure": {"cell": {"a": 5.797}, "sites": [["V", "4a", 0, 0, 0], ["Ir", "4c", 0.25, 0.25, 0.25], ["Ge", "4b", 0.5, 0.5, 0.5]], "relaxed_in": "r²SCAN", "starting_structure": "a calculated one from the Alexandria database"}, "values": {"band_gap_eV": 1.26, "gap_type": "indirect", "valence_top_at": "L", "conduction_bottom_at": "X", "least_direct_gap_eV": 1.89, "least_direct_gap_at": "W", "band_gap_with_spin_orbit_eV": 1.19, "least_direct_gap_with_spin_orbit_eV": 1.72}, "ground_state": {"method": "r²SCAN", "program": "dft", "energy_above_hull_meV_per_atom": 0, "band_gap_eV": 0.55, "band_gap_with_spin_orbit_eV": 0.49, "magnetic_order": "none"}, "run_times": {"this_property": ["HSE06 single point with band energies (3 atoms, 7×7×7 k-mesh, bands at 8 k-points): 11 s on 16 vCPUs (AMD EPYC).", "HSE06 single point (3 atoms, 4×4×4 k-mesh): 5 s on 16 vCPUs (AMD EPYC).", "HSE06+SOC single point (3 atoms, 4×4×4 k-mesh): 13 s on 16 vCPUs (AMD EPYC).", "Together these used 7.7 vCPU-minutes."]}}